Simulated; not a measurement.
{"formula": "LiInS2", "space_group": "Pna2_1", "property": "the gap and the moments in a hybrid functional", "method": {"name": "a hybrid functional, starting from the crystal as relaxed in r²SCAN", "program": "dft", "settings": {"hybrid": "r2SCANh"}, "run_in": "r²SCANh", "as_run": ["The DFT code calculated the crystal as relaxed in r²SCAN, with no atom moved, in r²SCANh, which has 10% exact exchange at every range, with the rest of exchange and correlation from r²SCAN."], "in_general": "Bands and any moments are made self-consistent in the hybrid from the ground state's magnetic order, with atoms held and without spin–orbit coupling. The less a crystal screens, the more exact exchange it needs. In our tests against 125 nonmagnetic solids' measured gaps, HSE06 was mostly nearer where PBE0 gave under 5 eV, which averaged 0.5 too wide. PBE0 was nearer above. Beyond 6.5 eV both fell short. The DFT code gives the levels and the moments, and our own scripts find the band edges among them."}, "notes": ["The DFT code calculated the crystal as relaxed in r²SCAN, with no atom moved, in r²SCANh, which has 10% exact exchange at every range, with the rest of exchange and correlation from r²SCAN."], "values": {"band_gap_by_r²SCANh_in_eV": 3.36}, "structure": {"cell": {"a": 6.934, "b": 8.095, "c": 6.527}, "sites": [["Li", "4a", 0.0852, 0.1242, 0], ["In", "4a", 0.0812, 0.6256, 0.0019], ["S", "4a", 0.081, 0.6279, 0.3818], ["S", "4a", 0.083, 0.1231, 0.3751]], "relaxed_in": "r²SCAN", "starting_structure": "a measured one from the Crystallography Open Database"}, "notes_on_the_results": {"notes": ["Band gap (r²SCANh): 3.36 eV, direct, at Γ. r²SCAN's own gap is 2.76 eV, and direct."]}, "run_times": {"this_calculation": ["r²SCANh single point with band energies (16 atoms, 36 k-points, bands at 4 k-points): 23 s on 16 vCPUs (AMD EPYC)."]}}